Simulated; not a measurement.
{"formula": "La7Pt2Ag2", "space_group": "Imm2", "property": "a calculation that gave no result", "of": {"calculation": "the analysis of the shells"}, "method": {"name": "the analysis of the shells, for the crystal as relaxed in r²SCAN", "program": "dft"}, "notes": ["The remaining notes are on the crystal's structure and ground state.", "r²SCAN can give a metal moments that are too large, or that the real one lacks, and can choose the wrong order."], "caution": "The crystal's structure or ground state is in some doubt; see the notes after the results.", "structure": {"cell": {"a": 4.01, "b": 16.472, "c": 10.3}, "sites": [["La", "2a", 0, 0, 0], ["La", "4d", 0, 0.1232, 0.3922], ["La", "4d", 0, 0.3083, 0.597], ["La", "4d", 0, 0.3668, 0.249], ["Pt", "4d", 0, 0.2394, 0.8954], ["Ag", "2a", 0, 0, 0.6446], ["Ag", "2b", 0, 0.5, 0.7401]], "relaxed_in": "r²SCAN", "starting_structure": "a calculated one from the Alexandria database"}, "ground_state": {"method": "r²SCAN", "program": "dft", "energy_above_hull_meV_per_atom": 48, "magnetic_order": "antiferromagnetic"}, "notes_on_the_results": {"notes": ["The DFT code has no result, since this run didn't finish.", "The remaining notes are on the crystal's structure and ground state.", "In its magnetic order, a distortion strains the crystal by up to 0.8% and shifts atoms by up to 0.04 Å, which is averaged out in the structure that is given."]}, "run_times": {"this_calculation": ["r²SCAN single point with density of states, with its SCF unconverged (22 atoms, 9×9×9 k-mesh, 17×17×17 k-mesh for the density of states, spin-polarised): 3.8 h on 32 vCPUs (AMD EPYC).", "r²SCAN single point with density of states, out of memory (22 atoms, 9×9×9 k-mesh, 17×17×17 k-mesh for the density of states, spin-polarised): 6 s on 32 vCPUs (AMD EPYC).", "r²SCAN single point with density of states, out of memory (22 atoms, 14×14×14 k-mesh, 17×17×17 k-mesh for the density of states, spin-polarised): 47 s on 16 vCPUs (AMD EPYC).", "r²SCAN single point with density of states, 2 runs (22 atoms, 9×9×9 k-mesh, 17×17×17 k-mesh for the density of states, spin-polarised): 4.3 to 4.9 h each on 32 vCPUs (AMD EPYC).", "Together these used 417 vCPU-hours."]}}